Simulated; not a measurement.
{"formula": "CoMnSc2O6", "space_group": "P2_1/c", "property": "Bader charges", "method": {"name": "r²SCAN+U (U = 2.3 eV on Co and 1.7 eV on Mn), with Bader's analysis of the density", "program": "our DFT code", "known_error": "In our tests on over 100 crystals, our DFT code's and VASP's mean charges of an element differed by 0.01 e in the median, and by about 0.3 e at most, in perchlorates, where our DFT code's match a calculation with all the electrons."}, "notes": ["A Bader charge is not an oxidation state: in a salt it's usually smaller, and in an alloy it also counts how the atoms share the space.", "Our own script averages the atoms' charges, and gives any maximum of the density on a bond between two like atoms of a non-metal or metalloid to those atoms.", "The remaining notes are on the crystal's structure and ground state.", "In our tests on oxides, the gap in r²SCAN with a U missed measured ones by 0.5 eV on average, and was about as often too wide as too narrow.", "r²SCAN+U can choose the wrong magnetic order, or give one to a crystal that really has none."], "values": {"mean_charges_e": {"Co": 1.41, "Mn": 1.99, "Sc": 2.11, "O": -1.27}, "mean_basin_volumes_Å3": {"Co": 8.5, "Mn": 6.5, "Sc": 8.4, "O": 11.4}}, "structure": {"cell": {"a": 5.009, "b": 5.35, "c": 8.937, "beta": 123.25}, "sites": [["Co", "2a", 0, 0, 0], ["Mn", "2d", 0.5, 0, 0.5], ["Sc", "4e", 0.2153, 0.0736, 0.7444], ["O", "4e", 0.1329, 0.1839, 0.436], ["O", "4e", 0.2432, 0.7052, 0.419], ["O", "4e", 0.4074, 0.0647, 0.2647]], "relaxed_in": "r²SCAN+U (U = 2.3 eV on Co and 1.7 eV on Mn)", "starting_structure": "a guess, made by putting other elements into a known structure and scaling its cell"}, "ground_state": {"method": "r²SCAN+U", "program": "our DFT code", "energy_above_hull_meV_per_atom": 33, "magnetic_order": "ferromagnetic"}, "run_times": {"this_property": ["Our DFT code, r²SCAN+U single point with Bader charges (20 atoms, 192 k-points, spin-polarised): 40 s on 16 vCPUs (AMD EPYC)."]}}